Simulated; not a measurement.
{"formula": "PtGeSb", "space_group": "P2_1/c", "property": "plasma frequency and Fermi velocity", "method": {"name": "r²SCAN", "program": "The DFT code and BoltzTraP2 26.3.1", "known_error": "In our tests on 28 metals, its plasma frequencies missed the measured ones by 13% in the median and were mostly too high, most of all in the magnets Fe and FeSn, at 1.7 and 2.6 times the measured."}, "caution": "Some of these results are doubtful; see the notes after them.", "structure": {"cell": {"a": 6.504, "b": 6.457, "c": 6.553, "beta": 116.19}, "sites": [["Pt", "4e", 0.2209, 0.0081, 0.2124], ["Ge", "4e", 0.1541, 0.1395, 0.828], ["Sb", "4e", 0.3387, 0.6245, 0.14]], "relaxed_in": "r²SCAN", "starting_structure": "a calculated one from the Alexandria database"}, "values": {"plasma_frequency_eV": null, "rms_fermi_velocity_1e5_m_per_s": null, "resistivity_times_mean_free_path_1e-16_ohm_m2": null}, "ground_state": {"method": "r²SCAN", "program": "dft", "energy_above_hull_meV_per_atom": 0, "magnetic_order": "none"}, "notes_on_the_results": {"notes": ["BoltzTraP2 interpolated the bands from 4774 irreducible k-points. The sums over the Fermi surface are at 300 K, without spin–orbit coupling. The plasma frequency is Drude's, unscreened. All electrons are taken to have one mean free path λ, which isn't calculated. Correlations that make electrons heavier are left out. The figures below failed a check, so they are only a guide, and aren't given as values.", "The plasma frequency is 0.67 eV at 15° from c, 0.62 along b and 0.43 at 15° from the normal to the bc plane, with a root mean square of 0.59. The root-mean-square velocity is 3.48 × 10⁵ m/s. On their own k-mesh, these sums have 0.022 states per eV and atom at the Fermi level.", "The resistivity times λ is 414 × 10⁻¹⁶ Ω m² at 15° from c, 498 along b and 879 at 15° from the normal to the bc plane, with a harmonic mean of 539.", "With under 0.02 states per eV and atom at the Fermi level the sums are unsure, since the k-meshes may miss or misjudge such small pockets of carriers.", "The remaining notes are on the crystal's structure and ground state.", "The ground state's bands, in r²SCAN, touch or overlap only slightly, and that functional can close a real gap."]}, "run_times": {"this_property": ["r²SCAN single point with band energies, 13 runs (12 atoms, 90 k-points): from 9 s (bands at 100 k-points) to 63 s (bands at 1,193 k-points) on 16 vCPUs (AMD EPYC), summing to 7.7 min.", "BoltzTraP2, band interpolation and Boltzmann transport, 4 runs (12 atoms, 4 bands): from 2 s (245 irreducible k-points) to 12 s (1,782 irreducible k-points) on 4 vCPUs (Intel Xeon), summing to 21 s.", "BoltzTraP2, band interpolation and Boltzmann transport (12 atoms, 4 bands, 4,774 irreducible k-points): 59 s on 32 vCPUs (AMD EPYC).", "Together these used 2.6 vCPU-hours."]}}